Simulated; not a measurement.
{"material": "amorphous N₄₀Si₃₀B₁₅H₁₅ at 2.541 g/cm³", "nominal_atomic_percent": {"B": 15.0, "H": 15.0, "N": 40.0, "Si": 30.0}, "how_its_cells_were_made": "Learned potentials (NEPs) cooled 6 melts of about 113 atoms (starting temperature 3700 to 4000 K) at 8 to 8.8 K/ps, at the stated density. Of several coolings of each, the amorphous one of lowest energy was annealed by the learned potential PET-MAD. The amorphous ones were 6 from the NEP fitted to PBEsol. VASP, in r²SCAN+rVV10 without spin, then relaxed each glass's atoms at 0 K. Springs hindered gas molecules from forming while it was hot. The density is an input. So fast a quench leaves far more dangling bonds than a real film has, and the composition may really crystallise or unmix.", "cell": "Number 1 of 6. One cell's values scatter about the glass's.", "atoms_in_the_cell": {"B": 17, "H": 17, "N": 46, "Si": 34}, "structure": {"method": "A learned potential's quench, last relaxed in r²SCAN+rVV10 by our DFT code.", "cubic_cell_side_angstrom": 10.556, "positions_angstrom": {"B": [[6.99, 7.12, 4.68], [3.86, 6.35, 1.77], [3.12, 2.85, 2.97], [5.74, 2.06, 10.03], [2.01, 3.32, 8.49], [10.03, 1.76, 0.75], [1.17, 8.25, 0.76], [3.52, 1.78, 9.3], [1.7, 4.37, 1.75], [0.78, 7.87, 8.84], [0.23, 10.18, 10.11], [9.81, 1.44, 8.76], [1.63, 0.81, 4.61], [7.73, 9.13, 0.48], [8.39, 8.89, 5.68], [8.33, 5.9, 0.11], [0.01, 5.55, 3.03]], "H": [[5.28, 3.89, 4.99], [1.09, 7.06, 0.85], [3.61, 0.59, 0.48], [2.24, 4.39, 5.38], [2.42, 5.99, 6.79], [5.31, 5.03, 8.95], [4.74, 5.55, 1.95], [2.56, 0.81, 1.94], [9.64, 9.63, 2.56], [7.88, 6.51, 7.67], [4.63, 9.33, 1.69], [8.08, 6.6, 4.54], [8.5, 8.53, 8.69], [9.27, 6.49, 0.63], [6.05, 7.16, 1.65], [1.25, 5.01, 0.79], [8.82, 9.06, 0.01]], "N": [[9.52, 8.27, 5.08], [8.27, 4.39, 0.58], [1.2, 6.46, 8.89], [7.81, 4.33, 5.58], [9.21, 5.08, 3.33], [10.46, 3.2, 4.89], [8.59, 9.99, 6.61], [7.09, 8.36, 5.35], [6.95, 1.89, 6.87], [7.15, 1.79, 10.04], [7.97, 4.01, 8.47], [4.89, 1.51, 8.95], [9.73, 2.28, 9.97], [9.52, 2.43, 2.07], [0.21, 6.92, 3.1], [2.56, 4.13, 9.6], [1.1, 4.64, 2.96], [4.38, 8.44, 5.13], [2.84, 9.84, 7.1], [6.85, 3.74, 2.94], [0.27, 0.51, 0.74], [4.22, 1.56, 6.22], [4.38, 2.25, 3.25], [9.59, 1.88, 7.32], [0.2, 8.25, 7.54], [10.1, 0.06, 8.93], [5.84, 0.16, 4.54], [2.9, 0.08, 4.41], [2.74, 3.42, 1.68], [2.42, 1.9, 8.38], [10.45, 5.83, 6.0], [4.28, 9.09, 9.7], [5.55, 9.93, 7.23], [0.98, 3.82, 7.59], [1.51, 8.95, 1.99], [1.47, 1.47, 5.89], [1.67, 8.14, 4.96], [3.48, 6.55, 0.31], [3.27, 6.89, 3.0], [0.81, 8.8, 10.04], [6.75, 1.17, 2.12], [8.47, 1.26, 4.54], [5.17, 2.89, 0.57], [5.96, 6.26, 4.27], [4.22, 7.38, 7.99], [0.64, 0.8, 3.57]], "Si": [[4.38, 1.07, 4.57], [7.24, 0.38, 3.55], [6.9, 0.37, 0.52], [4.92, 4.3, 7.66], [0.19, 5.4, 7.76], [5.73, 9.36, 5.62], [4.28, 6.79, 4.55], [8.22, 3.16, 9.92], [7.03, 3.67, 7.08], [3.91, 6.1, 6.8], [8.59, 5.65, 8.68], [9.83, 1.84, 3.68], [3.49, 3.08, 0.15], [2.74, 1.03, 6.94], [9.45, 9.36, 7.95], [2.28, 5.75, 9.97], [1.75, 7.75, 3.24], [4.7, 10.14, 0.42], [8.21, 9.17, 2.35], [8.37, 1.1, 6.32], [1.66, 3.64, 4.25], [0.34, 2.59, 6.54], [5.78, 2.58, 2.18], [6.47, 4.55, 4.42], [5.5, 1.13, 7.34], [0.28, 7.59, 5.92], [9.22, 7.56, 3.55], [8.43, 3.91, 2.17], [9.4, 4.71, 5.07], [4.7, 7.37, 9.74], [1.3, 0.11, 2.08], [2.89, 9.23, 5.46], [6.8, 7.29, 0.33], [4.19, 9.11, 8.0]]}}, "density": {"method": "It's an input.", "g_per_cm3": 2.54}, "pressure": {"method": "The static pressure at that density, in r²SCAN+rVV10 by our DFT code.", "known_error": "It was within 1.5 GPa of VASP's in 19 films. It depends on the quench, and isn't a prediction of a deposited film's stress.", "gpa": -0.4}, "thermal_conductivity": {"method": "Calculated by the harmonic theory of Allen and Feldman, in r²SCAN+rVV10 without spin, by our plane-wave PAW DFT code. That relaxed the cell's atoms again at its volume, to 0.003 eV/Å, and found its force constants by perturbation theory, at 500 eV and the k-point (¼, ¼, ¼). They were interpolated to 4×4×4 wavevectors, with the long-ranged forces of the Born charges. A mode's diffusivity sums its couplings to the others by the heat flux, and we gave that sum's delta function a Gaussian's standard deviation of 1.9 meV, which is four spacings of the lower half of the modes. The modes have Bose–Einstein statistics, and the structure is frozen at every temperature. Anharmonicity, the long free paths of sound waves, any electrons' heat and a film's interfaces are left out.", "known_error": "It failed its check, and can read far too low. For 17 films of silicon nitride, silicon and carbon at room temperature, it gave a median 0.7 of the measured value, and 0.4 to 1.0 for eight in ten. It told them apart no better than one constant does. Hydrogenated silicon came out at a third of the measured value, and a bulk diamond-like carbon at under a tenth. Three carbon films read 0.8 to 1.5 at room temperature, and 0.4 to 0.9 at 100 K.", "cautions": ["Some of these results are doubtful; see the notes after them."], "at_300_k_w_per_m_k": 1.13, "along_x_y_and_z_at_300_k_w_per_m_k": [1.04, 1.09, 1.27], "by_temperature_w_per_m_k": {"100 K": 0.438, "150 K": 0.688, "200 K": 0.88, "250 K": 1.02, "300 K": 1.13, "400 K": 1.28, "500 K": 1.37, "600 K": 1.42}, "notes_on_the_results": {"cautions": ["In this cell, halving or doubling the Gaussian changes the value at 100 K by 11%."]}}, "dielectric_response": {"method": "Perturbation theory in r²SCAN+rVV10 by our DFT code, on a shifted 2×2×2 mesh, with the ions' part from the harmonic modes at Γ. One soft mode can dominate that part in a cell.", "known_error": "These weren't checked against measurements, and defect levels in a quenched cell's gap can inflate them. In 16 cells the electronic constant was a median 7% above that of a method in VASP, and the static one 11%.", "electronic_dielectric_constant": 4.85, "static_dielectric_constant": 9.57, "mean_born_charges_e": {"B": 1.69, "H": -0.5, "N": -2.5, "Si": 2.79}}, "run_times": ["r²SCAN+rVV10 relaxation, perturbation theory with a field and Allen–Feldman sums in our DFT code (114 atoms): 987 s on 16 vCPUs (Intel Xeon)."]}